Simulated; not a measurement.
{"formula": "BaAg2VSeS3", "space_group": "P1", "property": "plasma frequency and Fermi velocity", "method": {"name": "r²SCAN", "program": "The DFT code and BoltzTraP2 26.3.1", "known_error": "In our tests on 28 metals, its plasma frequencies missed the measured ones by 13% in the median and were mostly too high, most of all in the magnets Fe and FeSn, at 1.7 and 2.6 times the measured."}, "notes": ["BoltzTraP2 interpolated the bands from 1576 irreducible k-points. The sums over the Fermi surface are at 300 K, without spin–orbit coupling. The plasma frequency is Drude's, unscreened. All electrons are taken to have one mean free path λ, which isn't calculated. Correlations that make electrons heavier are left out.", "These are the figures of the magnetic order that is given, and can change much with that order.", "The remaining notes are on the crystal's structure and ground state.", "r²SCAN can give a metal moments that are too large, or that the real one lacks, and can choose the wrong order."], "caution": "Some of these results are doubtful; see the notes after them.", "values": {"plasma_frequency_eV": 0.51, "rms_fermi_velocity_1e5_m_per_s": 1.75, "resistivity_times_mean_free_path_1e-16_ohm_m2": 365, "lowest_plasma_frequency_eV": 0.43, "highest_plasma_frequency_eV": 0.56, "resistivity_times_mean_free_path_along_best_axis_1e-16_ohm_m2": 303, "resistivity_times_mean_free_path_along_worst_axis_1e-16_ohm_m2": 501, "spin_polarisation_of_current_percent": 19}, "structure": {"cell": {"a": 6.303, "b": 6.368, "c": 6.4, "alpha": 116.87, "beta": 111.34, "gamma": 99.94}, "sites": [["Ag", "1a", 0, 0, 0], ["Ag", "1a", 0.3729, 0.386, 0.0416], ["Ba", "1a", 0.687, 0.2033, 0.5313], ["V", "1a", 0.2071, 0.7319, 0.5695], ["Se", "1a", 0.8538, 0.3651, 0.1653], ["S", "1a", 0.1704, 0.0598, 0.5462], ["S", "1a", 0.2264, 0.7235, 0.9189], ["S", "1a", 0.5385, 0.681, 0.5382]], "relaxed_in": "r²SCAN", "starting_structure": "a calculated one from the Open Quantum Materials Database"}, "ground_state": {"method": "r²SCAN", "program": "dft", "energy_above_hull_meV_per_atom": 60, "magnetic_order": "ferromagnetic", "kind_of_order_is_decided_in_this_method": false}, "notes_on_the_results": {"notes": ["The plasma frequency is 0.56 eV at 22° from [011], 0.53 at 23° from a and 0.43 at 8° from [1−11], with a root mean square of 0.51.", "The resistivity times λ is 303 × 10⁻¹⁶ Ω m² at 5° from [011], 343 at 16° from [110] and 501 at 12° from [1−11], with a harmonic mean of 365.", "The mean plasma frequency is 0.39 eV for the majority spin and 0.32 eV for the minority spin, which add in squares. In these sums the two spins have 0.07 and 0.01 states per eV and atom, with root-mean-square velocities of 1.44 and 3.08 × 10⁵ m/s. With one relaxation time, the current's spin polarisation is 19%, in favour of the majority spin.", "In this method it has few carriers, whose number rests on a slight overlap of the bands, so these figures are only rough.", "The remaining notes are on the crystal's structure and ground state.", "The magnetic order is undecided, since the lowest states are too close to rank with confidence.", "The ground state's bands, in r²SCAN, touch or overlap only slightly, and that functional can close a real gap."]}, "run_times": {"this_property": ["r²SCAN single point with band energies, 6 runs (8 atoms, 8×8×8 k-mesh, spin-polarised): from 70 s (bands at 320 k-points) to 91 s (bands at 552 k-points) on 16 vCPUs (AMD EPYC), summing to 8.4 min.", "BoltzTraP2, band interpolation and Boltzmann transport, 3 runs (8 atoms, 3 bands): from 3 s (226 irreducible k-points) to 12 s (1,576 irreducible k-points) on 4 vCPUs (AMD EPYC), summing to 18 s.", "Together these used 2.3 vCPU-hours."]}}